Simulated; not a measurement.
{"step": "SiHI* → SiI* + H*", "face": "δ-Ni₂Si(100)", "about": "Part of a network of reactions for the thermal atomic layer deposition of Ni2Si on itself. The slab was cut from the crystal at rev-vdW-DF2's lattice (a = 5.016, b = 3.715, c = 7.040 Å), and is 6.9 Å thick, with its lowest 44% of atoms held and Ni outermost. In rev-vdW-DF2 it had the lowest surface energy, by only 1 to 3%, of 57 endings of 9 low-index faces that aren't polar, each in its smallest cell, at chemical potentials midway between those of the film's equilibria with its two neighbouring solids. In rev-vdW-DF2's tests of this slab with Cl, CO and an adatom, a finer k-mesh than the energies' moved an energy of adsorption by up to 0.007 eV (0.5%), a wider cell (where the site was the same) by 0.009 eV (0.7%), and more held layers by 0.07 eV (5.0%), where the percentages are of those energies' mean size. The film is taken to be this form of the crystal, though it may grow in another, or be amorphous.", "method": "Plane-wave PAW DFT in our DFT code. rev-vdW-DF2 made the structures and vibrations, from starts that learned potentials proposed, and r²SCAN+rVV10, optB88-vdW and RPBE are single points on those structures. optB88-vdW is close kin to rev-vdW-DF2, so their agreement shows little, and RPBE has no dispersion, so it binds large fragments too weakly. A star marks what is adsorbed. Each fragment is alone in its cell on a clean face, where a film that grows is crowded and rough. Energies are electronic, with no zero-point energy unless they say so. The slab is Ni48Si24, with its lowest 32 atoms held, in a cell of 1.05 nm² by 22.5 Å, with a dipole correction. Its k-mesh is 2×2 shifted for structures and 3×3 for energies, which are extrapolated from a Gaussian smearing of 0.2 eV. Each energy had a search for lower electronic states. rev-vdW-DF2's also tested for a magnet, and the other methods have spin only where it found one. Wavenumbers are with the slab held still, so by the reduced mass the stretch of a bond to one of its atoms is too low, by up to about half where that atom is much the lighter. Reactants and products are each at their lowest found, and apart, from runs that aren't among those timed here. Atoms count as bonded within 1.22 times the sum of their covalent radii plus 0.1 Å, and hollows of different stacking aren't told apart.", "search": "The learned potential PET-MAD began 18 scans and 40 guesses with the bonds half made, and refined the lowest, which it also tried at 24 other places. Another learned potential climbed from 32 copies of the lowest tops. DFT tried 3 of the lowest paths, and a lower one may exist. Moves between sites and conformers are taken to be faster than the step. One calculator jumped between all these structures, which is the likely cause of any warning on its trajectory's energy.", "known_errors": ["Against 15 barriers of small molecules on Ru, Rh, Ir and NiAl, derived from measurements (three are those of functionals that match molecular beams, one of them RPBE), the mean absolute error was 0.41 eV (46% of the mean size) in rev-vdW-DF2, 0.50 (55%) in r²SCAN+rVV10, 0.35 (39%) in optB88-vdW and 0.16 (18%) in RPBE. On average rev-vdW-DF2 put the 7 from the gas 0.56 eV (77%) too low, the 5 splittings on the surface 0.29 eV (31%) too low and the 3 recombinations 0.28 eV (22%) too high. In rev-vdW-DF2, 29 differences between them of over 0.2 eV (0.87 on average) were 58% off, and 86% had the right sign. So rev-vdW-DF2 missed our pass mark (0.2 eV and 25%, with differences under 50% off and 85% right in sign). RPBE met it. Trends between faces are barely tested. No measured case had a halogen, a precursor or a large ligand, or was on Mo or a silicide.", "A random 162 steps were searched again on PET-MAD alone, about three times as hard and from another seed. In rev-vdW-DF2 its top was over 0.1 eV lower (about 14% of a typical barrier) in 24, and that much higher in 11. Only 10 of the lower ones were converged saddles that lead to the products, and those were at most 0.5 eV lower.", "As a test of the program alone, VASP made r²SCAN+rVV10 single points on the same structures for 1099 steps of smaller fragments without spin. Its barriers differed from our DFT code's by a mean 0.004 eV (0.6% of their mean size), and by at most 0.03."], "outcome": "The top is a saddle that was converged on DFT's forces, with a negative curvature along its mode. DFT relaxations from its two sides gave the structures before and after it. Those could stop at 0.05 eV/Å, so either may be a shelf and no true minimum.", "top_above_the_reactants_eV": {"rev-vdW-DF2": 0.23, "r²SCAN+rVV10": 0.33, "optB88-vdW": 0.23, "RPBE": 0.26, "range": "0.10 eV, 38% of their mean size (0.10 eV without RPBE)"}, "reaction_energy_eV": {"rev-vdW-DF2": 0.11, "r²SCAN+rVV10": 0.16, "optB88-vdW": 0.16, "RPBE": 0.16, "range": "0.05 eV, 34% of their mean size (0.05 eV without RPBE)", "signs": "agree"}, "rates": {"about": "By transition-state theory, at kT/h over the highest in free energy of the top and the two sides, with no tunnelling, diffusion or count of equivalent paths. Where two fragments meet, a constant is per site, and is to be multiplied by both coverages. The adsorbate's atoms vibrate harmonically on a rigid slab, with imaginary modes and those under 50 cm⁻¹ raised to that, which understates the entropy of what is loosely bound.", "°C": [200, 300, 400], "forward": {"rev-vdW-DF2_zero_point_change_to_the_top_eV": -0.07, "rev-vdW-DF2_prefactor_over_the_top_at_300_°C_per_s": "8.9e+12", "log10_rate_constant_per_s": {"rev-vdW-DF2": [11.2, 11.6, 11.8], "r²SCAN+rVV10": [10.1, 10.6, 11.0], "optB88-vdW": [11.1, 11.5, 11.8], "RPBE": [10.9, 11.3, 11.6], "range": [1.1, 1.0, 0.8], "range_without_RPBE": [1.1, 1.0, 0.8]}}, "backward": {"rev-vdW-DF2_zero_point_change_to_the_top_eV": -0.04, "rev-vdW-DF2_prefactor_over_the_top_at_300_°C_per_s": "8.0e+12", "log10_rate_constant_per_s": {"rev-vdW-DF2": [12.1, 12.3, 12.4], "r²SCAN+rVV10": [11.5, 11.8, 12.0], "optB88-vdW": [12.5, 12.6, 12.7], "RPBE": [12.3, 12.4, 12.5], "range": [1.0, 0.8, 0.7], "range_without_RPBE": [1.0, 0.8, 0.7]}}}, "in_rev-vdW-DF2": {"apart": {"SiHI*": "Si to 3 Ni and 1 Si; I to 2 Ni", "H*": "H to 2 Ni", "SiI*": "Si to 3 Ni and 1 Si; I to 2 Ni"}, "along_the_path": {"before": {"eV_against_the_top_on_the_structures_mesh": -0.1, "parting_Si1–H2_Å": 1.69, "bonded": "Si to 2 Ni and 1 Si; H to 1 Ni; I to 2 Ni"}, "top": {"eV_against_the_top_on_the_structures_mesh": 0.0, "parting_Si1–H2_Å": 2.02, "bonded": "Si to 2 Ni and 1 Si; H to 1 Ni; I to 2 Ni"}, "after": {"eV_against_the_top_on_the_structures_mesh": -0.04, "parting_Si1–H2_Å": 2.54, "bonded": "Si to 2 Ni and 1 Si; H to 1 Ni and 1 Si; I to 2 Ni"}}, "at_the_top": {"bonds_to_the_slab_Å": {"Si1–Ni(s)": [2.28, 2.38], "Si1–Si(s)": [2.5], "H2–Ni(s)": [1.54], "I3–Ni(s)": [2.6, 2.61]}, "own_bonds_Å": {"Si1–I3": 2.97}, "bader_charge_e": 0.0, "bader_charges_e": {"Si1": 0.48, "H2": -0.23, "I3": -0.24}, "work_function_eV": {"clean": 4.95, "with_it": 4.89}, "d_band_centre_of_the_bonded_atoms_when_clean_eV": -1.48, "largest_move_of_a_slab_atom_Å": 0.59, "wavenumbers_cm-1": "444i 33 73 100 143 208 256 440 1619", "structure_Å": "Si1 0.00 0.00 1.02; H2 1.98 -0.36 0.83; I3 -1.83 -2.11 2.04; Si(s) -0.67 -0.90 -1.21; Ni(s) -1.09 1.28 -0.52; Ni(s) 1.51 -1.16 -0.40; Ni(s) -0.37 -2.97 0.06; Ni(s) -2.76 -0.70 0.05"}}, "doubts": ["Some of these results are doubtful; see the notes after them."], "notes_on_the_results": {"doubts": ["SiI* is 0.16 eV higher in rev-vdW-DF2 in the lowest pose found with no bond past the usual limit."]}, "run_times": ["a search for a fragment's poses with the learned potential PET-MAD (75 atoms): 141 s on 16 vCPUs (AMD EPYC).", "a search for a step's saddles with the learned potential PET-MAD (75 atoms): 891 s on 16 vCPUs (AMD EPYC).", "rev-vdW-DF2 search for a saddle and its ends in our DFT code, with the learned potential PET-MAD choosing the steps (75 atoms): 620 s on 16 vCPUs (Intel Xeon).", "rev-vdW-DF2 relaxation of a slab in our DFT code (72 atoms): 23 s on 16 vCPUs (AMD EPYC).", "rev-vdW-DF2 single point on a slab in our DFT code, with a search for lower electronic states, 3 runs (72 to 75 atoms): 21 to 220 s each on 16 vCPUs (AMD EPYC).", "r²SCAN+rVV10 single point on a slab in our DFT code, with a search for lower electronic states, 2 runs (72 to 75 atoms): 89 to 163 s each on 16 vCPUs (AMD EPYC).", "optB88-vdW single point on a slab in our DFT code, with a search for lower electronic states, 2 runs (72 to 75 atoms): 32 to 90 s each on 16 vCPUs (AMD EPYC, Intel Xeon).", "RPBE single point on a slab in our DFT code, with a search for lower electronic states, 2 runs (72 to 75 atoms): 26 to 34 s each on 16 vCPUs (AMD EPYC).", "searches for saddles and their ends with a learned potential, and not DFT (75 atoms): 6 s on one shared H100.", "rev-vdW-DF2 force constants of an adsorbate by finite differences in our DFT code (75 atoms): 338 s on 16 vCPUs (AMD EPYC)."]}